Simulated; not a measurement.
{"formula": "Ca2MgBi2", "space_group": "Cmc2_1", "property": "phonon spectrum", "method": {"name": "harmonic phonons by finite displacements in r²SCAN+rVV10", "program": "The DFT code for the forces and phonopy 4.13 for the interpolation, with our own scripts for the force constants and sums", "known_error": "In our tests of r²SCAN on insulators without moments, the highest optical frequency at Γ, without any longitudinal shift, was typically 1.3% from the measured one (91 crystals) and the entropy at 298 K 1.2% (62), with nine in ten within about 6 and 4%, but one soft polar mode was 30% too low."}, "notes": ["The force constants are from frozen waves at 6 distinct wavevectors, on a superlattice that is at least 9 Å across.", "The LO–TO splitting is from Born charges and ε∞ found by perturbation theory with r²SCAN.", "The optical frequencies at Γ are without the shift of the longitudinal modes.", "On a superlattice under 10 Å across the displacements may be off by 5% or more, since it has few of the long waves on which they rest.", "The sums over the modes are given whether or not the crystal survives to each temperature, and leave out anharmonicity and thermal expansion.", "An instability between the calculated wavevectors could be missed, as could a weak one to a uniform strain.", "The Debye temperature is that of a Debye spectrum with the same mean frequency, and can lie far from the usual one, which rests on the sound waves.", "The dispersion's lines are in the reciprocal axes of the conventional cell, and run from Γ up to the wave that doubles the primitive cell. A point with * is interpolated, which is least sure for the lowest branches, and can make a real mode imaginary. At ζ = 0 the longitudinal modes have their shift for that direction. On a superlattice under 10 Å across, a low mode with * can be off by half or more, as one was in our test of HfVGe.", "Wavevectors q are in the reciprocal axes of the conventional cell. After ≡ comes the shortest equivalent one.", "The vibrations are calculated without spin–orbit coupling, which can shift them with such heavy atoms.", "The remaining notes are on the crystal's structure and ground state.", "The ground state's two gaps alone don't show whether spin–orbit coupling has inverted the bands.", "Without spin–orbit coupling, the gap in r²SCAN+rVV10 of a compound of Pb, Bi or Po can be far wider than the real one, as it is in PbTe and Bi₂Te₃.", "With spin–orbit coupling a gap in r²SCAN+rVV10 is usually too narrow, unless the bands are inverted, so it needn't be nearer the real one than the gap without."], "values": {"has_imaginary_modes": false, "highest_frequency_cm-1": 279, "optical_frequencies_at_gamma_cm-1": [47, 50, 57, 60, 73, 73, 74, 76, 87, 88, 96, 137, 138, 140, 142, 154, 156, 164, 164, 166, 172, 185, 234, 245, 250, 254, 255], "highest_longitudinal_frequency_at_gamma_cm-1": 263, "frequencies_at_zone_boundary_cm-1": {"q = (1, 0, 1/2) ≡ (0, 1, 1/2)": [19, 19, 54, 54, 59, 59, 63, 63, 64, 64, 80, 80, 100, 100, 142, 142, 145, 145, 154, 154, 160, 160, 180, 180, 211, 211, 253, 253, 254, 254], "q = (0, 0, 1/2)": [21, 21, 41, 41, 45, 45, 64, 64, 74, 74, 85, 85, 103, 103, 139, 139, 144, 144, 155, 155, 162, 162, 178, 178, 212, 212, 254, 254, 256, 256], "q = (1, 0, 0) ≡ (0, 1, 0)": [24, 40, 41, 50, 51, 56, 61, 64, 69, 73, 77, 80, 87, 90, 140, 141, 142, 154, 155, 156, 164, 167, 168, 173, 196, 231, 248, 248, 253, 255], "q = (1/2, 1/2, 1/2)": [25, 25, 55, 55, 61, 61, 66, 66, 82, 82, 88, 88, 98, 98, 138, 138, 149, 149, 151, 151, 158, 158, 176, 176, 194, 194, 244, 244, 274, 274], "q = (1/2, 1/2, 0)": [41, 42, 48, 58, 59, 62, 72, 73, 76, 81, 82, 88, 88, 95, 134, 138, 141, 144, 151, 152, 158, 158, 164, 189, 193, 194, 234, 251, 263, 279]}, "dispersion_cm-1": {"(ζ, 0, 0)": {"ζ = 0": [0, 0, 0, 47, 50, 57, 60, 73, 73, 74, 76, 87, 88, 96, 137, 140, 140, 142, 154, 156, 164, 164, 172, 185, 196, 234, 245, 250, 254, 263], "ζ = 1/2*": [41, 44, 49, 52, 61, 65, 70, 73, 78, 81, 85, 85, 90, 92, 135, 138, 141, 146, 150, 151, 155, 160, 165, 189, 192, 194, 234, 251, 263, 279], "ζ = 1": [24, 40, 41, 50, 51, 56, 61, 64, 69, 73, 77, 80, 87, 90, 140, 141, 142, 154, 155, 156, 164, 167, 168, 173, 196, 231, 248, 248, 253, 255]}, "(0, ζ, 0)": {"ζ = 0": [0, 0, 0, 47, 50, 57, 60, 73, 73, 74, 76, 87, 88, 96, 137, 138, 140, 154, 156, 164, 164, 166, 171, 172, 191, 236, 247, 250, 254, 255], "ζ = 1/2*": [16, 23, 31, 44, 55, 59, 60, 65, 70, 75, 77, 84, 87, 94, 138, 140, 141, 154, 156, 158, 165, 166, 169, 173, 193, 234, 247, 249, 254, 255], "ζ = 1": [24, 40, 41, 50, 51, 56, 61, 64, 69, 73, 77, 80, 87, 90, 140, 141, 142, 154, 155, 156, 164, 167, 168, 173, 196, 231, 248, 248, 253, 255]}, "(0, 0, ζ)": {"ζ = 0": [0, 0, 0, 47, 51, 59, 60, 73, 73, 76, 80, 88, 95, 96, 138, 140, 142, 146, 156, 159, 164, 165, 166, 183, 185, 234, 245, 251, 254, 255], "ζ = 1/4*": [15, 22, 25, 41, 47, 57, 57, 72, 73, 75, 82, 87, 99, 100, 138, 140, 143, 143, 156, 158, 160, 165, 171, 182, 194, 228, 250, 254, 254, 255], "ζ = 1/2": [21, 21, 41, 41, 45, 45, 64, 64, 74, 74, 85, 85, 103, 103, 139, 139, 144, 144, 155, 155, 162, 162, 178, 178, 212, 212, 254, 254, 256, 256]}}, "density_of_states": {"bin_width_cm-1": 20, "percent_of_modes": [1, 6, 11, 14, 14, 0, 5, 17, 9, 6, 2, 2, 8, 5]}, "mean_frequency_cm-1": 130, "mean_frequency_by_element_cm-1": {"Ca": 145, "Mg": 215, "Bi": 71}, "debye_temperature_of_the_mean_frequency_K": 249, "widest_gap_cm-1": 31, "branch_groups": [{"branches": 14, "range_cm-1": [0, 103], "kinetic_energy_percent": {"Bi": 79, "Ca": 19}}, {"branches": 16, "range_cm-1": [134, 279], "kinetic_energy_percent": {"Ca": 59, "Mg": 35}}], "zero_point_energy_meV_per_atom": 24.1, "vibrational_free_energy_meV_per_atom": {"50 K": 23, "100 K": 16, "200 K": -10, "298 K": -48, "600 K": -208, "1000 K": -479}, "vibrational_entropy_J_per_K_mol_atoms": {"50 K": 7.5, "100 K": 17.7, "200 K": 32.2, "298 K": 41.6, "600 K": 58.6, "1000 K": 71.3}, "isochoric_heat_capacity_J_per_K_mol_atoms": {"50 K": 10.9, "100 K": 18.4, "200 K": 22.8, "298 K": 23.9, "600 K": 24.7, "1000 K": 24.9}, "isochoric_specific_heat_at_298_K_J_per_g_K": 0.229, "mean_on_site_force_constant_N_per_m": {"Ca": 55, "Mg": 71, "Bi": 80}, "rms_displacement_along_one_axis_at_298_K_Å": {"Ca": 0.141, "Mg": 0.124, "Bi": 0.122}, "rms_displacement_along_one_axis_at_0_K_Å": {"Ca": 0.059, "Mg": 0.062, "Bi": 0.038}, "rms_displacement_by_axis_at_298_K_Å": {"Ca": {"a": 0.116, "b": 0.131, "c": 0.171}, "Mg": {"a": 0.11, "b": 0.122, "c": 0.139}, "Bi": {"a": 0.096, "b": 0.111, "c": 0.151}}}, "structure": {"cell": {"a": 4.726, "b": 17.624, "c": 7.444}, "sites": [["Ca", "4a", 0, 0.023, 0], ["Ca", "4a", 0, 0.1982, 0.3198], ["Mg", "4a", 0, 0.401, 0.1697], ["Bi", "4a", 0, 0.178, 0.7752], ["Bi", "4a", 0, 0.433, 0.7798]], "relaxed_in": "r²SCAN+rVV10", "starting_structure": "a calculated one from the Open Quantum Materials Database"}, "ground_state": {"method": "r²SCAN+rVV10", "program": "dft", "energy_above_hull_meV_per_atom": 0, "magnetic_order": "none"}, "notes_on_the_results": {"notes": ["The zone's boundary is listed only where a wave doubles the cell. The softest mode there has 76% of its kinetic energy on Bi and 22% on Ca, and moves the atoms mostly along c. Ca moves furthest."]}, "run_times": {"this_property": ["r²SCAN+rVV10 single point (10 atoms, 192 k-points): 26 s on 4 vCPUs (AMD EPYC).", "r²SCAN+rVV10 single point, 80 runs: from 19 s (10 atoms, 192 k-points) to 2.6 min (20 atoms, 96 k-points) on 16 vCPUs, summing to 51 min.", "r²SCAN DFPT permittivity and Born charges with their ground state (10 atoms, 120 k-points, 1,215-point k-mesh for the density and further k-points of its own for the field's response): 4.1 min on 16 vCPUs (AMD EPYC).", "phonopy, phonon spectrum and thermal properties from given force constants (10 atoms): 2 s on 4 vCPUs (Intel Xeon).", "phonopy, phonon density of states from given force constants (10 atoms): 2 s on 4 vCPUs (Intel Xeon).", "phonopy, phonon dispersion from given force constants (10 atoms): 1 s on 4 vCPUs (Intel Xeon).", "Together these used 15 vCPU-hours."]}}